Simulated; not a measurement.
{"property": "capture of carriers at a defect's level", "host": "monoclinic HfO₂", "formula": "HfO2", "space_group": "P2_1/c", "defect": "Sr on a site of Hf next to Ti on a site of Hf", "symbol": "Sr_Hf–Ti_Hf", "level": "(+1/0)", "series": ["Capture at the levels of Sr_Hf–Ti_Hf in monoclinic HfO₂", "Capture at the (+1/0) level of Sr_Hf in monoclinic HfO₂, alone and with a neighbouring defect", "Capture at the (+1/0) level of Ti_Hf in monoclinic HfO₂, alone and with a neighbouring defect"], "method": "Every value is calculated by DFT, and not measured, in our plane-wave PAW DFT code. Each is under its method's name: the screened hybrid HSE06; DD-r²SCAN, which is r²SCAN with a share of 1/ε∞ = 0.22 of unscreened exact exchange; the middle-range hybrid HISS; or plain r²SCAN, whose gap is too narrow. The cell has 144 sites, on r²SCAN's lattice, with one mean-value k-point and smooth cutoffs centred on 510 eV (HSE06 and HISS) and 540 eV (DD-r²SCAN and r²SCAN). Each charge's start came from a search of many sites, shapes and spins in r²SCAN and HSE06, on an earlier build. HSE06 relaxed those starts. To find two states that a downhill path joins, one charge's structure is then given the other charge and relaxed. Each method relaxed both states at those spins, and followed each along the line through the minima, with closed shells kept unpolarised. Lower electronic states were searched for at both minima's structures, and not at the other points. The points take a looser SCF tolerance than the default, which moved a test's energy by under 0.2 meV. Where the carrier leaves its orbital on the defect, the difference of the two curves is extended as a straight line. Levels have Kumagai and Oba's correction (Phys. Rev. B 89, 195205), and count from that method's own band edges. The ions beyond the cell are added, as a second vibration that a point charge displaces, to the relaxation energies, Huang–Rhys factors, light, barriers and cross-sections. Cross-sections follow Alkauskas, Yan and Van de Walle (Phys. Rev. B 90, 075202), on each method's anharmonic curves. All take HSE06's electron–phonon coupling with the bands within 26 meV of the edge, uncorrected for the cell's charge, and a point charge's Sommerfeld factor at HSE06's harmonic mean mass. That analysis is by our own code. There is no spin–orbit coupling, dispersion term, vibrational entropy or narrowing of the gap by vibrations.", "lab_check": {"result": "This kind missed most of the marks that were set before it was compared with measurements. Only its levels passed. The figures are HSE06's, mostly for Si, Ge and GaN, and no gate oxide or silicon nitride was checked.", "levels": "Passed in HSE06 and DD-r²SCAN, and missed in the other two. 55 of 57 were found, and missed by 0.13 eV on average (10% of the gap), and by up to 0.67. DD-r²SCAN's missed by 0.13, HISS's by 0.18 and r²SCAN's by 0.28. Differences within a host missed by 0.14 eV, which is 90% of their mean size, though those over 0.2 eV had the right sign in 93% of pairs. The only three in oxides (Ga₂O₃ and ZnO) were all about 0.4 eV too shallow (34 to 71% of their depth). HSE06's gaps of GaN and AlN are 8% too narrow, and the other hybrids' 5 to 16% too wide. Oxides' gaps may be further off.", "relaxation_energies": "Missed. 20 were too large by 0.17 eV on average (53% of the measured mean), as an offset and not a factor, and the other hybrids' were larger still. In GaN about 0.07 eV of that comes from how the measured ones are defined. Changes within a host were good to 28%, and those over 0.1 eV had the right sign in 96% of pairs. Ten phonon energies were 37% too low, largely as they leave out the ions beyond the cell.", "light": "Missed. All 16 energies were too low, by 0.45 eV on average (17%; DD-r²SCAN's missed by 12% and HISS's by 11%) and by up to 1.3 in ZnO, though changes over 0.2 eV within a host all had the right sign. Ten widths in GaN were within 11% on average, but their order was unreliable.", "cross_sections": "Missed badly. 30 of 44 got a value. The 16 that release under three times their relaxation energy were off by a median factor of 10, and by up to 10⁵. The other 14 were off by a median factor of about 6,000, and by up to 10¹⁰ or more, nearly all too low, as were all 7 at attractive centres.", "barriers": "Missed. The cross-sections' own had a value for only 11, which missed by 0.02 eV on average, or as much as their size. Of the 16 classical barriers on the curves, 8 were under 0.1 eV, and the rest were 0.12 to 2.3 eV. So a high barrier or a small cross-section here doesn't show that the real capture is slow."}, "known_error": "A random sample, of 69 levels of 25 defects, was repeated in HSE06 in a cell about twice as large, at one k-point. In gaps over 2 eV the levels moved by 0.3% of the gap on average, the relaxation energies by 1.5% of their mean and the barriers by 5% of theirs. In narrower gaps those were 1.3%, 7% and 27%, the last mostly in a few cases. Cross-sections typically moved under twofold, but at worst by over 10⁵ (in Ge). By the later, fuller set of those repeats, about one in nine distances between the minima, and one in seven Huang–Rhys factors, moved by 10% or more. Searching 26 crossings in all coordinates changed their barriers by about 20% of their mean, and lowered 5 by over 0.1 eV. In a small cell, VASP's HSE06 repeated 172 sums of the two relaxation energies to 0.3% of their mean in the wider gaps, and to 0.5% in the narrower. In one more it ended in another electronic state, and was 55% higher. A barrier that rests on an extended curve is rough. Searching 61 defects again, with three times the random moves, found a lower state at 7 of their 183 stable charges (4%).", "definitions": "Q is the mass-weighted distance along the straight line from the higher charge's minimum (x = 0) to the lower's (x = 1). A charge's relaxation energy is its energy at the other's structure above its own minimum. Its phonon energy is from the cell's curvature along Q about that minimum, and its Huang–Rhys factor counts the phonons in its relaxation. A barrier on the curves is the least classical energy at which the two states meet, with the carrier at its band's edge. Tunnelling or a crossing off the line can make a real activation energy far lower, and a repulsive centre's field adds to it. Marcus's is (released − λ)²/4λ, for the mean relaxation energy λ, where the two are within twofold. A capture is inverted if it releases more than the final charge's relaxation energy. Light's energies are vertical ones, between the level and that band's edge. They're given where they lie in the gap and both charges keep the carrier on the defect, and don't show that it glows. A width is at half height, for a Gaussian. It takes one vibration along the line for all those in the cell, and so is narrower than they would give wherever soft and stiff ones both take part. A cross-section is for direct capture by many phonons alone, into one final structure, and is the coefficient over √(3kT/m), with the density-of-states mass. It leaves out capture through excited or hydrogen-like states, other vibrations, Auger capture and light, so a real one can be far larger. The carrier is taken to be in its band, though many oxides trap holes by themselves. A host's atom between the sites, with an empty site beside it, has sometimes just swung aside by about 1 Å, with its bonds whole. A small v is a vacancy.", "notes_with_values_in_HSE06_unless_they_name_another_method": ["In this host HSE06 traps a hole with no defect, about 0.11 eV from its band's edge. So a defect binds one only by as much as its level is deeper than that.", "Some of these results are doubtful; see the notes after them."], "band_gap_eV": {"HSE06": 5.72, "DD-r²SCAN": 6.58, "HISS": 6.58, "r²SCAN": 4.59}, "level_above_valence_band_eV": {"HSE06": 0.5, "DD-r²SCAN": 0.97, "HISS": 1.0, "r²SCAN": -0.08}, "distance_between_the_minima_u½Å": {"HSE06": 3.0, "DD-r²SCAN": 3.04, "HISS": 3.34, "r²SCAN": 2.61}, "longest_move_of_an_atom_Å": {"HSE06": 0.29, "DD-r²SCAN": 0.22, "HISS": 0.17, "r²SCAN": 0.25}, "part_of_each_relaxation_energy_from_ions_beyond_the_cell_eV": 0.28, "states": [{"charge": 1, "net_spin_μB": 1, "structure_in_HSE06": "One O lies between the sites, with 1 O at 1.45 Å, 1 Ti at 1.99 Å, 2 Hf at 2.18 to 2.87 Å and 1 Sr at 2.83 Å. One Sr lies 0.33 Å from a 7-fold site of Hf, with 7 O at 2.30 to 2.83 Å. One Ti lies 0.46 Å from a 7-fold site of Hf, with 6 O at 1.81 to 2.20 Å. A 3-fold site of O is empty, 1.09 Å from the O, 1.75 Å from the Sr and 2.41 Å from the Ti.", "relaxation_is_a_rough_one_from_an_extended_curve_in": "HSE06, DD-r²SCAN and r²SCAN", "relaxation_energy_eV": {"HSE06": 0.98, "DD-r²SCAN": 1.19, "HISS": 1.32, "r²SCAN": 0.85}, "phonon_energy_meV": {"HSE06": 30, "DD-r²SCAN": 30, "HISS": 29, "r²SCAN": 22}, "Huang_Rhys_factor": {"HSE06": 27.0, "DD-r²SCAN": 33.0, "HISS": 40.0, "r²SCAN": 29.0}}, {"charge": 0, "net_spin_μB": 0, "structure_in_HSE06": "One O lies between the sites, with 1 O at 1.45 Å, 1 Ti at 1.99 Å, 2 Hf at 2.18 to 2.86 Å and 1 Sr at 2.84 Å. One Sr lies 0.33 Å from a 7-fold site of Hf, with 7 O at 2.25 to 2.84 Å. One Ti lies 0.46 Å from a 7-fold site of Hf, with 6 O at 1.81 to 2.18 Å. A 3-fold site of O is empty, 1.11 Å from the O, 1.74 Å from the Sr and 2.41 Å from the Ti.", "relaxation_energy_eV": {"HSE06": 1.42, "DD-r²SCAN": 1.41, "HISS": 1.44, "r²SCAN": 1.11}, "phonon_energy_meV": {"HSE06": 32, "DD-r²SCAN": 32, "HISS": 31, "r²SCAN": 31}, "Huang_Rhys_factor": {"HSE06": 39.0, "DD-r²SCAN": 38.0, "HISS": 41.0, "r²SCAN": 30.0}}], "electron_capture": {"reaction": "Sr_Hf–Ti_Hf(+1) + e⁻ → Sr_Hf–Ti_Hf(0)", "centre": "attractive", "energy_released_eV": {"HSE06": 5.22, "DD-r²SCAN": 5.61, "HISS": 5.58, "r²SCAN": 4.66}, "barrier_rests_on_an_extended_curve_in": "HSE06 and r²SCAN", "barrier_on_the_curves_eV": {"DD-r²SCAN": "over 2.5", "HISS": "over 2.5"}, "Marcus's_barrier_eV": {"HSE06": "over 2.5", "DD-r²SCAN": "over 2.5", "HISS": "over 2.5", "r²SCAN": "over 2.5"}, "emitted_light_eV": {"HSE06": 3.8, "DD-r²SCAN": 4.2, "HISS": 4.14, "r²SCAN": 3.56}, "its_width_at_0_K_eV": {"HSE06": 0.6, "DD-r²SCAN": 0.58, "HISS": 0.56, "r²SCAN": 0.59}, "doubts_on_the_cross_section": "In HSE06 the capture releases over three times its relaxation energy, where one vibration gives far too little, and other routes usually take over. An attractive centre often captures much faster through its hydrogen-like states.", "direct_multiphonon_cross_section_at_300_K_cm²": {"HSE06": "under 1e-24", "DD-r²SCAN": "under 1e-24", "r²SCAN": "under 1e-24"}, "in_HSE06": {"coupling_eV_per_u½Å": 0.0082, "coupling_taken_at": "Sr_Hf–Ti_Hf(+1)", "Sommerfeld_factor_at_300_K": 10.0}}, "hole_capture": {"reaction": "Sr_Hf–Ti_Hf(0) + h⁺ → Sr_Hf–Ti_Hf(+1)", "centre": "neutral", "energy_released_eV": {"HSE06": 0.5, "DD-r²SCAN": 0.97, "HISS": 1.0, "r²SCAN": -0.08}, "barrier_rests_on_an_extended_curve_in": "HSE06, DD-r²SCAN, HISS and r²SCAN", "barrier_on_the_curves_eV": {"HSE06": 0.08, "DD-r²SCAN": 0.01, "HISS": 0.03}, "Marcus's_barrier_eV": {"HSE06": 0.1, "DD-r²SCAN": 0.02, "HISS": 0.03, "r²SCAN": 0.28}, "absorbed_light_that_frees_the_carrier_eV": {"HSE06": 1.92, "DD-r²SCAN": 2.38, "HISS": 2.44, "r²SCAN": 1.03}, "doubts_on_the_cross_section": "A value over 1.4e-14 cm² passes what s-wave scattering allows at 300 K, so it only shows that the capture is very fast.", "direct_multiphonon_cross_section_at_300_K_cm²": {"HSE06": 4.8e-15, "DD-r²SCAN": 5e-14, "r²SCAN": 2.1e-18}, "its_range_among_the_hybrids_in_decades": 1.0, "in_HSE06": {"coupling_eV_per_u½Å": 0.049, "coupling_taken_at": "Sr_Hf–Ti_Hf(+1)", "Sommerfeld_factor_at_300_K": 1.0, "coefficient_at_300_K_cm³_per_s": 3.2e-08, "cross_section_cm²": {"150 K": 3e-15, "450 K": 6.5e-15}, "its_activation_energy_near_300_K_eV": 0.02}}, "agreement_between_methods": {"the_level_lies": {"in the gap's lower half": "HSE06, DD-r²SCAN and HISS", "outside the gap": "r²SCAN"}, "the_lower_barrier_on_the_curves_is": {"the hole's": "HSE06, DD-r²SCAN, HISS and r²SCAN"}, "the_electron's_capture_is": {"inverted": "HSE06, DD-r²SCAN, HISS and r²SCAN"}, "the_hole's_capture_is": {"not inverted": "HSE06, DD-r²SCAN, HISS and r²SCAN"}, "range_of_λ_among_the_hybrids_as_percent_of_its_mean": 14}, "atoms_in_HSE06": {"orbital_that_takes_the_carrier": "By Löwdin's projections at x = 0.5 and one k-point, which can make like atoms differ, it has 56% on O9 (mostly p) and 19% on O13 (mostly p), and 7% on the half of the atoms that is furthest from the defect.", "bonds_and_near_distances_that_change_most_Å_from_+1_to_0": ["O9–O13 2.37 → 2.73", "Hf2–O9 2.219 → 2.044", "Hf3–O9 2.063 → 1.945", "Hf3–O14 2.169 → 2.277", "Hf4–O12 2.226 → 2.143", "Hf5–O13 2.191 → 2.108", "O9–Sr1 2.336 → 2.254"], "columns": "atom | place at x = 0, in Å from the defect's middle | move to x = 1, in Å | moments at x = 0 and 1, in μB | Bader charges likewise", "nearest_atoms": ["O1 | 0.82 -0.02 0.55 | 0.01 -0.01 0.01 | 0.00 0.00 | -0.72 -0.72", "Sr1 | -1.65 1.20 -0.07 | 0.00 -0.01 0.01 | 0.03 0.00 | 1.63 1.62", "Ti1 | 0.99 -1.52 -0.75 | 0.01 0.01 0.00 | 0.00 0.00 | 2.42 2.41", "O2 | 2.09 0.01 1.26 | 0.01 0.00 0.00 | 0.00 0.00 | -0.75 -0.75", "O3 | -0.66 -2.24 -0.70 | 0.01 0.01 0.00 | 0.00 0.00 | -1.26 -1.27", "O4 | 2.06 -2.74 -1.69 | 0.00 -0.01 0.00 | 0.00 0.00 | -1.34 -1.34", "O5 | 0.19 -0.48 -2.17 | 0.00 0.01 -0.01 | 0.00 0.00 | -1.33 -1.33", "O6 | 1.70 -2.54 0.88 | 0.01 0.00 0.00 | 0.00 0.00 | -1.38 -1.38", "Hf1 | 0.56 1.08 2.42 | 0.01 0.01 -0.01 | 0.00 0.00 | 2.73 2.72", "O7 | 2.56 -0.13 -1.43 | 0.00 -0.01 0.01 | 0.00 0.00 | -1.40 -1.40", "O8 | -2.66 -0.23 -1.55 | 0.00 0.00 -0.01 | 0.00 0.00 | -1.40 -1.40", "O9 | -0.76 3.30 -0.58 | 0.10 -0.20 -0.18 | 0.67 0.00 | -0.91 -1.35", "O10 | -1.08 2.06 2.07 | 0.00 0.01 0.01 | 0.00 0.00 | -1.34 -1.35", "O11 | -3.06 -0.26 1.23 | -0.02 -0.01 0.01 | 0.01 0.00 | -1.39 -1.40", "Hf2 | -1.47 3.64 -2.66 | 0.04 -0.06 0.06 | 0.01 0.00 | 2.77 2.77", "Hf3 | 1.15 4.06 -0.44 | -0.14 -0.02 -0.01 | 0.00 0.00 | 2.75 2.74", "O13 | -0.19 5.45 0.24 | 0.06 0.12 0.02 | 0.22 0.00 | -1.24 -1.36", "Hf4 | -1.03 1.40 -5.21 | 0.01 0.01 -0.01 | 0.00 0.00 | 2.78 2.77", "O14 | 2.15 5.08 1.19 | 0.01 0.00 0.02 | 0.00 0.00 | -1.41 -1.41", "Hf5 | 0.56 6.14 2.19 | 0.00 0.01 -0.01 | 0.01 0.00 | 2.77 2.76"]}, "curves_in_HSE06": {"columns": "x | Q in u½Å | the cell's energy in eV above its own minimum, of Sr_Hf–Ti_Hf(+1) | of Sr_Hf–Ti_Hf(0). Brackets mark a point that the curve leaves out, as one charge's electrons are changing their state there or before it, and a dash one that wasn't obtained.", "points": ["-1.55 | -4.65 | 2.616 | (7.488)", "-1.16 | -3.47 | 1.412 | 5.446", "-0.77 | -2.32 | 0.611 | 3.645", "-0.40 | -1.19 | 0.156 | 2.237", "0.00 | 0.00 | 0.000 | 1.132", "0.25 | 0.75 | 0.057 | 0.631", "0.50 | 1.50 | 0.215 | 0.277", "0.75 | 2.25 | 0.427 | 0.069", "1.00 | 3.00 | (0.531) | 0.000", "1.36 | 4.07 | (0.665) | 0.135", "1.75 | 5.26 | (1.097) | 0.592", "2.17 | 6.50 | (1.865) | 1.391", "2.61 | 7.82 | (3.030) | 2.592"]}, "host_crystal": {"primitive_cell_Å": ["5.1136 0.0000 -0.0068", "0.0000 5.1816 0.0000", "-0.8647 0.0000 5.2237"], "supercell_matrix": [[-1, 2, -1], [1, 2, 1], [2, -1, -1]], "nearest_image_Å": 12.4, "means_over_directions_in_r²SCAN": {"optical_permittivity": 4.55, "static_permittivity": 17.6, "mean_longitudinal_optical_phonon_meV": 83}, "masses_of_one_band_and_valley_in_HSE06": {"electron": {"density_of_states": 1.6, "harmonic_mean": 1.3}, "hole": {"density_of_states": 3.1, "harmonic_mean": 2.7}}}, "notes_on_the_results": {"notes_with_values_in_HSE06_unless_they_name_another_method": ["In HISS an atom ended over 0.25 Å from its start, so the values are for another structure than HSE06's.", "In HISS the carrier changes its orbital on the defect between the minima. The curves keep to one orbital, so barriers beyond that change are less sure.", "In r²SCAN the level lies outside the gap, so one of the two charges would give up its carrier to a band.", "With no defect, this host traps two holes in HSE06 as an O–O bond, and this level is little deeper than that, if at all. "]}, "run_times": ["HSE06 relaxation and search for lower electronic states in our DFT code, 3 runs (144 atoms): 32 to 48 s each on one H100.", "HSE06 in our DFT code: both charges' relaxations, the points of both curves, and the searches for lower electronic states (144 atoms): 287 s on one H100.", "HSE06 relaxation of the perfect supercell, and band edges in the primitive cell, in our DFT code (144 atoms): 19 s on one H200.", "HSE06 electron–phonon couplings with the band edges in our DFT code (144 atoms): 126 s on one H100.", "DD-r²SCAN in our DFT code: both charges' relaxations, the points of both curves, and the searches for lower electronic states (144 atoms): 341 s on one H100.", "DD-r²SCAN relaxation of the perfect supercell, and band edges in the primitive cell, in our DFT code (144 atoms): 17 s on one H200.", "HISS in our DFT code: both charges' relaxations, the points of both curves, and the searches for lower electronic states (144 atoms): 435 s on one H100.", "HISS relaxation of the perfect supercell, and band edges in the primitive cell, in our DFT code (144 atoms): 49 s on one H200.", "r²SCAN in our DFT code: both charges' relaxations, the points of both curves, and the searches for lower electronic states (144 atoms): 1,276 s on 32 vCPUs (Intel Xeon 6975P-C).", "r²SCAN relaxation of the perfect supercell, and band edges in the primitive cell, in our DFT code (144 atoms): 20 s on 32 vCPUs (AMD EPYC)."]}